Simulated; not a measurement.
{"fragment": "Cu(hfac)(cod)", "formula": "CuC13H13O2F6", "abbreviations": {"cod": "1,5-cyclooctadiene, C8H12", "hfac": "hexafluoroacetylacetonate, C5HO2F6"}, "face": "θ-CuAl₂(001)", "about": "Part of a network of reactions for the thermal atomic layer deposition of CuAl2 on itself. The slab was cut from the crystal at rev-vdW-DF2's lattice (a = 6.044, c = 4.870 Å), and is 7.1 Å thick, with its lowest 55% of atoms held and Al outermost. In rev-vdW-DF2 it had the lowest surface energy of 29 endings of 9 low-index faces that aren't polar, each in its smallest cell, at chemical potentials midway between those of the film's equilibria with its two neighbouring solids. In rev-vdW-DF2's tests of this slab with Cl, CO and an adatom, a finer k-mesh than the energies' moved an energy of adsorption by up to 0.07 eV (5.8%), a wider cell (where the site was the same) by 0.02 eV (1.8%), and more held layers by 0.10 eV (8.0%), where the percentages are of those energies' mean size. The film is taken to be this form of the crystal, though it may grow in another, or be amorphous.", "method": "Plane-wave PAW DFT. rev-vdW-DF2 made the structures and vibrations, from starts that learned potentials proposed, and r²SCAN+rVV10, optB88-vdW and RPBE are single points on those structures. optB88-vdW is close kin to rev-vdW-DF2, so their agreement shows little, and RPBE has no dispersion, so it binds large fragments too weakly. A star marks what is adsorbed. Each fragment is alone in its cell on a clean face, where a film that grows is crowded and rough. Energies are electronic, with no zero-point energy unless they say so. The slab is Al80Cu30, with its lowest 60 atoms held, in a cell of 1.83 nm² by 27.5 Å, with a dipole correction. Its k-mesh is 2×2 shifted for structures and 3×3 for energies, which are extrapolated from a Gaussian smearing of 0.2 eV. Each energy had a search for lower electronic states. rev-vdW-DF2's also tested for a magnet, and the other methods have spin only where it found one. Free molecules and solids were relaxed in rev-vdW-DF2 too, in cells and meshes of their own, and each method has one cutoff for them and the slab. Atoms count as bonded within 1.22 times the sum of their covalent radii plus 0.1 Å, and hollows of different stacking aren't told apart. Wavenumbers are with the slab held still, so by the reduced mass the stretch of a bond to one of its atoms is too low, by up to about half where that atom is much the lighter.", "search": "The learned potential PET-MAD relaxed 112 starts, which were made by bringing the free molecule down onto the face, and as that could put its centre on the slab, 72 more that were docked. It then tried 96 changes to the lowest. Another learned potential relaxed 144 more starts. DFT relaxed 5 of the proposed structures.", "known_errors": ["Against 9 binding energies of H, O and small molecules on Ru, Rh and Ir, derived from measurements, the mean absolute error was 0.33 eV (29% of the mean size) in rev-vdW-DF2, 0.49 (43%) in r²SCAN+rVV10, 0.33 (29%) in optB88-vdW and 0.29 (25%) in RPBE. In rev-vdW-DF2, all of them were too strong. RPBE's error is mostly that of NH₃ and two alkanes, which it binds too weakly or not at all. In rev-vdW-DF2, 7 differences between them of over 0.2 eV (0.61 on average) were 25% off, and 100% had the right sign. So rev-vdW-DF2 missed our pass mark (0.2 eV and 25%, with differences under 50% off and 85% right in sign). Trends between faces are barely tested. No measured case had a halogen, a precursor or a large ligand, or was on Mo or a compound.", "In all 26 whole reactions that were checked against tabulated enthalpies (of metal halides, carbonyls and RuO₄), all four methods put the way from the gaseous precursor to the film too far uphill, by a mean 1.6 to 1.9 eV a molecule (47% to 57% of the mean size). Their spread doesn't show this error, and how it's shared among the steps is unknown.", "A random 75 early fragments were searched again, about three times as hard and from another seed. In rev-vdW-DF2 that found a state over 0.1 eV lower (3% of a mean formation energy) in 6 of them, by at most 0.8 eV. The larger ones among them had had about 50 to 65 starts on PET-MAD, where later ones have 112."], "first_starts_that_became_something_else_on_PET-MAD": {"Cu(cod)* + hfac*": 16, "Cu(hfac)* + cod*": 1, "Cu(cod)* + CF2C(O)CHC(CF3)O* + F*": 1, "Cu(CF2C(O)CHC(CF3)O)(cod)* + F*": 1}, "adsorption_energy_eV": {"reaction": "Cu(hfac)(cod)(g) → Cu(hfac)(cod)*", "rev-vdW-DF2": -3.12, "r²SCAN+rVV10": -3.27, "optB88-vdW": -3.44, "RPBE": -0.78, "range": "2.66 eV, 100% of their mean size (0.32 eV without RPBE)", "signs": "agree"}, "formation_energy_eV": {"reaction": "Cu(solid) + 13 CH4(g) + 2 H2O(g) + 6 HF(g) → Cu(hfac)(cod)* + 24.5 H2(g)", "rev-vdW-DF2": 14.83, "r²SCAN+rVV10": 16.45, "optB88-vdW": 14.12, "RPBE": 20.11, "range": "5.99 eV, 37% of their mean size (2.33 eV without RPBE)", "signs": "agree"}, "desorption": {"about": "Whole, by detailed balance with an ideal gas, assuming that every collision sticks with no barrier, on 15 sites a nm². It may react sooner. The adsorbate's atoms vibrate harmonically on a rigid slab, with imaginary modes and those under 50 cm⁻¹ raised to that, which understates the entropy of what is loosely bound.", "°C": [200, 300, 400], "rev-vdW-DF2_zero_point_change_on_adsorbing_eV": -0.06, "free_energy_of_adsorption_at_10_Pa_eV": {"rev-vdW-DF2": [-1.62, -1.31, -1.0], "r²SCAN+rVV10": [-1.78, -1.46, -1.15], "optB88-vdW": [-1.94, -1.62, -1.31], "RPBE": [0.72, 1.03, 1.34]}, "log10_rate_constant_per_s": {"rev-vdW-DF2": [-13.7, -7.9, -3.9], "r²SCAN+rVV10": [-15.3, -9.3, -5.1], "optB88-vdW": [-17.0, -10.7, -6.3], "RPBE": [11.3, 12.7, 13.6], "range": [28.3, 23.4, 19.9], "range_without_RPBE": [3.3, 2.8, 2.4]}}, "in_rev-vdW-DF2": {"bonded": "Cu to 1 Al; O to 1 Al; C to 1 Al; O to 2 Al", "bonds_to_the_slab_Å": {"Cu1–Al(s)": [2.45], "O22–Al(s)": [1.82], "C26–Al(s)": [2.11], "O27–Al(s)": [1.92, 2.03]}, "own_bonds_Å": {"Cu1–C2": 2.23, "Cu1–C4": 2.23, "C2–C4": 1.37, "C4–C6": 1.51, "C6–C9": 1.55, "Cu1–C12": 2.18, "C9–C12": 1.51, "Cu1–C14": 2.28, "C12–C14": 1.37, "C14–C16": 1.51, "C2–C19": 1.51, "C16–C19": 1.55, "O22–C23": 1.34, "C23–C24": 1.35, "C24–C26": 1.48, "C26–O27": 1.5, "C26–C28": 1.52, "C28–F29": 1.37, "C28–F30": 1.36, "C28–F31": 1.36, "C23–C32": 1.51, "C32–F33": 1.35, "C32–F34": 1.36, "C32–F35": 1.37}, "bader_charge_e": -2.54, "bader_charges_e": {"Cu1": 0.13, "C2": -0.1, "C4": -0.09, "C6": 0.05, "C9": 0.04, "C12": -0.1, "C14": -0.09, "C16": 0.05, "C19": 0.05, "O22": -1.35, "C23": 0.6, "C24": -0.04, "C26": -0.1, "O27": -1.38, "C28": 1.67, "F29": -0.63, "F30": -0.64, "F31": -0.67, "C32": 1.7, "F33": -0.64, "F34": -0.62, "F35": -0.64}, "work_function_eV": {"clean": 4.06, "with_it": 3.79}, "largest_move_of_a_slab_atom_Å": 0.52, "wavenumbers_cm-1": "29 39 41 45 51 60 62 67 74 87 94 100 117 140 143 162 167 174 179 199 217 233 250 272 282 293 339 351 358 364 404 416 447 475 483 501 505 513 548 579 621 639 652 662 685 703 716 731 742 799 801 814 824 843 847 884 912 935 953 968 976 999 1006 1020 1033 1056 1071 1075 1104 1118 1150 1165 1166 1171 1213 1225 1243 1256 1289 1296 1323 1331 1334 1370 1381 1409 1422 1436 1462 1551 1560 1637 2899 2902 2935 2951 2960 2981 2983 2989 3004 3018 3065 3079 3102", "structure_Å": "Cu1 0.00 0.00 2.33; C2 -1.41 0.29 4.04; H3 -2.05 1.09 3.65; C4 -1.61 -0.97 3.54; H5 -2.40 -1.08 2.78; C6 -1.03 -2.25 4.10; H7 -1.00 -2.17 5.19; H8 -1.73 -3.07 3.86; C9 0.37 -2.64 3.55; H10 0.85 -3.33 4.27; H11 0.24 -3.22 2.62; C12 1.30 -1.50 3.25; H13 2.01 -1.67 2.42; C14 1.49 -0.38 4.02; H15 2.30 0.29 3.74; C16 0.79 -0.12 5.33; H17 0.62 -1.07 5.85; H18 1.47 0.46 5.98; C19 -0.53 0.68 5.20; H20 -1.10 0.58 6.15; H21 -0.30 1.75 5.11; O22 -2.07 2.75 1.97; C23 -1.49 3.64 2.78; C24 -0.18 3.96 2.83; H25 0.14 4.72 3.53; C26 0.89 3.35 2.00; O27 0.49 2.02 1.42; C28 2.10 3.17 2.90; F29 1.81 2.70 4.16; F30 2.74 4.35 3.09; F31 3.02 2.29 2.41; C32 -2.49 4.30 3.70; F33 -1.93 5.23 4.52; F34 -3.12 3.39 4.49; F35 -3.47 4.94 2.99; Al(s) -0.65 -0.92 0.16; Al(s) -1.26 2.23 0.42; Al(s) 1.19 4.49 0.25; Al(s) 1.56 1.33 -0.02"}, "doubts": ["Some of these results are doubtful; see the notes after them."], "notes_on_the_results": {"doubts": ["In DFT 4 of its 5 starts didn't stay whole, and the lowest of those became Cu(cod)* + hfac*, so this minimum may be a high and short-lived one, whose energy is no guide to how strongly the face binds it."]}, "run_times": ["a search for a fragment's poses with the learned potential PET-MAD (145 atoms): 3,083 s on 16 vCPUs (AMD EPYC).", "relaxations with a learned potential, and not DFT (145 atoms): 41 s on one shared H100.", "rev-vdW-DF2 relaxation of a slab, 6 runs (110 to 145 atoms): 31 to 2,396 s each on 16 vCPUs (AMD EPYC, Intel Xeon).", "rev-vdW-DF2 single point on a slab, with a search for lower electronic states, 3 runs (110 to 145 atoms): 26 to 293 s each on 16 vCPUs (AMD EPYC).", "r²SCAN+rVV10 single point on a slab, with a search for lower electronic states, 2 runs (110 to 145 atoms): 165 to 239 s each on 16 vCPUs (AMD EPYC).", "optB88-vdW single point on a slab, with a search for lower electronic states, 2 runs (110 to 145 atoms): 61 to 228 s each on 16 vCPUs (AMD EPYC, Intel Xeon).", "RPBE single point on a slab, with a search for lower electronic states, 2 runs (110 to 145 atoms): 47 to 92 s each on 16 vCPUs (AMD EPYC).", "rev-vdW-DF2 force constants of an adsorbate by finite differences in the DFT code, 6 runs (145 atoms): 805 to 3,901 s each on 16 vCPUs (AMD EPYC, Intel Xeon)."]}